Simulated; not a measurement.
{"formula": "Ta3W2Mo3", "space_group": "Pmmm", "property": "orbital make-up of the electronic states", "method": {"name": "r²SCAN, with Löwdin's projections of the states", "program": "our DFT code", "known_error": "In our tests on 61 crystals, our DFT code and VASP agreed within 0.05 eV on a centre and 1 point on a share nine times in ten, but another choice of orbitals often changes a share by 10 to 60% of itself, and typically moves a centre by 0.1 eV, or by 0.3 for an early metal's d and 0.7 for a metal's p."}, "notes": ["Our DFT code projects the states on free atoms' orbitals, made orthogonal by Löwdin's method, and our own script averages over energy, so counts and shares are approximate.", "A shell's centre is the mean energy of the middle 80% of its filled states, over all its element's atoms, and its marks are the means around their 10% and 90% points. Its count includes its share of the bonds, so a formally empty shell has one too.", "Energies are from the Fermi level, and states are counted down to −17 eV. A shell may have gaps between its marks, so its centre is a mean and needn't be a level. Weight in a distant band can pull a mark far out, and the centre too.", "Densities of states are of both spins, and are converged to about 5%, except beside narrow peaks and in dips. Those at the Fermi level are averaged over about 0.1 eV, so beside a steep edge they take in its tail.", "The rest of the states lies in shells that aren't named, such as most elements' outer s, or in no orbital, as between the atoms. Most metals' empty p shells aren't projected on, so their neighbours' counts and shares take in part of that weight.", "These states are calculated without spin–orbit coupling, which would split Ta 5d and W 5d."], "caution": "The crystal's structure or ground state is in some doubt; see the notes after the results.", "values": {"filled_shells": {"Ta 5d": {"electrons_per_atom": 3.9, "centre_eV": -2.24, "lower_mark_eV": -4.3, "upper_mark_eV": -0.6}, "W 5d": {"electrons_per_atom": 5.0, "centre_eV": -2.24, "lower_mark_eV": -4.2, "upper_mark_eV": -0.6}, "Mo 4d": {"electrons_per_atom": 5.2, "centre_eV": -2.29, "lower_mark_eV": -4.3, "upper_mark_eV": -0.7}}, "states_at_the_fermi_level_per_eV_per_atom": 0.46, "mean_states_per_eV_per_atom_in_ranges_from_the_fermi_level": {"−1.5 to 0 eV": 1.17, "−0.3 to 0 eV": 0.56, "0 to 0.3 eV": 0.43, "0 to 1.5 eV": 0.44}, "shares_at_the_fermi_level_percent": {"Mo 4d": 33, "Ta 5d": 24, "W 5d": 22, "the rest": 21}, "states_at_the_fermi_level_per_eV_per_atom_of_its_element": {"Ta 5d": 0.3, "W 5d": 0.4, "Mo 4d": 0.41}}, "structure": {"cell": {"a": 4.521, "b": 4.541, "c": 6.409}, "sites": [["Ta", "1a", 0, 0, 0], ["Ta", "1c", 0, 0, 0.5], ["Ta", "1f", 0.5, 0.5, 0], ["W", "2r", 0, 0.5, 0.2534], ["Mo", "1h", 0.5, 0.5, 0.5], ["Mo", "2s", 0.5, 0, 0.2526]], "relaxed_in": "r²SCAN", "starting_structure": "a calculated one from the Alexandria database"}, "ground_state": {"method": "r²SCAN", "program": "our DFT code", "energy_above_hull_meV_per_atom": 44, "magnetic_order": "none"}, "notes_on_the_results": {"notes": ["Within 1.5 eV of the Fermi level the density of states, per eV and atom and averaged over about 0.1 eV, is highest (1.61) at −1.05 eV. It stays above half of that from −2.68 to −0.33 eV, which reaches beyond those 1.5 eV. Within 1.5 eV of the Fermi level it is lowest (0.33) at +1.05 eV.", "The remaining notes are on the crystal's structure and ground state.", "The crystal lies 44 meV per atom above another structure of this formula, one built by analogy with a form of V₃W₂Mo₃, in space group Immm."]}, "run_times": {"this_property": ["Our DFT code, r²SCAN single point with density of states (8 atoms, 384 k-points, 2,250-point k-mesh for the density of states): 23 s on 16 vCPUs (AMD EPYC)."]}}